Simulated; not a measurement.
{"material": "amorphous SiO₂/largely crystalline HfO₂ with an oxide layer of 50% P and 50% Tc", "family": "dipole layers between amorphous silica and largely crystalline hafnia", "design": {"dopant": "P", "codopant": "Tc", "share": 50}, "added_cations_1e14_per_cm2": {"P": 3.63, "Tc": 3.63}, "method": "Learned potentials made this structure. NEP89 quenched the two films, and PET-MAD relaxed them, and then, with every mass set to 25 u, melted the middle of the stack at 5000 K, held it at 3200 K for 4.5 ps, cooled it to 1400 K in 9 ps and then to 100 K, and relaxed it. r²SCAN at 500 eV (PAW, Γ point, dipole correction) then relaxed it for up to 12 steps, towards 0.12 eV/Å. Atoms tagged 0 stayed where the potentials put them, and those tagged 2 moved as one body. The undoped stacks' and crystalline oxides' values were calculated beforehand in the DFT code, with the same PAW files. A threshold shift is the vacuum step of a blank, which is the same stack with a layer of HfO₂, less this stack's. In trials with P alone, no chain of bonds joined the silica to the hafnia in 3 of 16 cells. The shift of such a cell is that of two separate faces with the oxide between them, and not of a bonded gate stack. In trials with Tc alone, no chain of bonds joined the silica to the hafnia in 8 of 11 cells. The shift of such a cell is that of two separate faces with the oxide between them, and not of a bonded gate stack.", "check_against_measurements": "This method missed its check: for six elements, differences between mean shifts were 0.32 V off, where 0.25 was allowed and predicting no change gives 0.44. That supports a large change's direction, and not its size. The other quantities are unchecked. No measured shift was compared for P. No measured shift was compared for Tc.", "limits": "There is no silicon channel, gate metal or fixed charge, and the layer was put at the interface by hand. The potentials have no explicit long-range electrostatics. PET-MAD's energies favour large dipoles more than r²SCAN's do, so it probably exaggerates differences between layers. The slab's free faces can set its gap. The melt's height is fixed by an assumed volume for each oxide, which the added thickness mostly repeats.", "note": "This is one small glass. Its step scatters from glass to glass by 0.6 to 1.2 V, depending on the layer, so only the mean of many is a prediction. A state's shares are as the DFT code divides it among the atoms, and another division would give other shares.", "zero_of_the_shifts": "The blank only adds HfO₂ to HfO₂, which should shift nothing, yet its vacuum step lies 0.26 ± 0.05 V from that of the stack with no layer, for an unknown cause. So the zero of these shifts is unsure by about that much, and those from the blank were mostly more negative than the measured ones.", "r2SCAN": {"vacuum_step_hafnia_less_silica_eV": -0.564, "slab_gap_eV": 0.319, "highest_filled_state_shares": {"Si": 0.0, "O": 0.93, "Hf": 0.06, "P": 0.0, "Tc": 0.0}, "lowest_empty_state_shares": {"Si": 0.01, "O": 0.49, "Hf": 0.0, "P": 0.0, "Tc": 0.5}, "threshold_shift_V": -1.129, "largest_force_left_eV_per_angstrom": 0.103, "dopants": {"P": {"effective_coordination_number": 3.96, "oxygen_bond_angstrom": 1.54, "share_of_its_oxygens_on_Si": 0.0, "share_of_its_oxygens_on_Hf": 0.75}, "Tc": {"effective_coordination_number": 3.9, "oxygen_bond_angstrom": 1.728, "share_of_its_oxygens_on_Si": 0.17, "share_of_its_oxygens_on_Hf": 0.11}}, "Si_O_Si_bridges": 45, "oxygens_on_one_Si": 6, "O_O_bonds": 0}, "structure_from_the_learned_potentials": {"cell_angstrom": [10.5, 10.5, 31.0], "elements": "Si O O O O O Si O O O O O Si Si O Si O O O Si O O O Si O Si Si Si O O Si Si O Si Si Si O O O Si Si O Si O O Si O O O O O Si O Si O O O O Si O Si O Si O O O O O O O O O O O O O O O Hf Hf O O O O O Hf Hf Hf Hf O O O O O O O Hf O Hf Hf O Hf O Hf Hf O O O O O Hf O O O O O O Hf O O O Hf O O Hf Hf O Hf O O Hf O Hf Hf O Hf O O O O O O Hf Hf O O O O O P O O P P O O Tc O O Tc Tc P O O O O O O O O O O Tc O O O", "tags": "11011111001111111000010010000111011000100000100000101010101000101110011111122212122121211121221121222221222111211212211212111112221221221112221111111111111111111111111111111111", "positions_angstrom": [[10.07, 1.281, 11.736], [2.644, 3.781, 12.118], [5.498, 1.942, 7.691], [5.169, 8.141, 11.79], [8.664, 1.902, 12.213], [3.566, 8.001, 9.711], [2.525, 6.849, 9.303], [2.704, 2.479, 14.399], [8.62, 5.064, 6.591], [3.021, 6.167, 7.897], [0.55, 3.974, 14.193], [6.123, 5.883, 10.896], [4.877, 8.698, 10.316], [7.249, 2.679, 12.04], [4.116, 5.89, 12.619], [8.252, 6.558, 13.273], [7.853, 10.254, 13.754], [2.45, 4.68, 5.688], [6.457, 4.384, 7.92], [3.416, 8.642, 6.152], [3.221, 0.674, 7.331], [8.187, 5.763, 9.194], [1.993, 8.897, 6.948], [6.089, 3.212, 6.869], [1.512, 6.022, 13.023], [8.752, 9.887, 7.213], [2.376, 6.126, 6.382], [6.188, 8.374, 7.703], [5.011, 3.895, 5.865], [3.888, 1.978, 9.818], [2.681, 5.38, 12.058], [4.559, 1.223, 11.091], [9.232, 0.253, 5.914], [7.636, 5.314, 10.648], [2.369, 2.358, 12.814], [0.744, 7.982, 7.475], [3.233, 3.182, 7.684], [9.786, 8.64, 7.386], [1.08, 7.54, 9.005], [7.53, 5.58, 7.707], [8.826, 3.444, 6.492], [0.48, 1.343, 7.531], [0.002, 1.269, 5.972], [3.533, 9.895, 5.122], [2.408, 5.814, 10.531], [3.462, 3.5, 6.084], [7.404, 2.807, 6.021], [4.726, 8.61, 7.085], [8.807, 0.345, 8.532], [3.287, 2.171, 5.177], [7.533, 3.716, 10.821], [3.953, 1.818, 8.233], [10.001, 10.221, 12.275], [2.821, 0.724, 5.725], [3.477, 1.302, 12.282], [9.991, 2.781, 5.564], [6.017, 1.729, 11.545], [9.069, 2.975, 8.034], [5.494, 6.62, 12.198], [6.768, 6.92, 7.285], [9.789, 1.638, 8.591], [0.836, 6.633, 6.544], [9.358, 9.523, 13.598], [7.237, 9.408, 7.039], [4.661, 10.25, 10.502], [10.279, 1.627, 10.147], [0.876, 1.861, 12.491], [3.229, 7.18, 5.471], [1.272, 0.677, 5.21], [8.598, 5.912, 11.816], [7.608, 9.374, 16.441], [6.125, 8.491, 9.306], [4.051, 0.645, 19.841], [7.599, 3.837, 21.029], [5.993, 1.76, 21.87], [10.021, 5.365, 25.829], [1.964, 5.37, 25.868], [7.532, 3.622, 24.06], [2.276, 3.452, 21.619], [0.816, 0.115, 25.449], [3.186, 0.168, 15.566], [10.059, 3.614, 23.872], [1.966, 8.864, 25.868], [5.888, 8.841, 21.506], [4.766, 5.376, 25.81], [1.778, 8.556, 19.808], [3.397, 8.869, 24.334], [10.34, 0.302, 21.774], [7.313, 4.2, 15.188], [3.493, 9.0, 22.281], [4.768, 1.876, 25.812], [8.847, 1.754, 22.33], [10.058, 7.116, 23.872], [4.807, 7.121, 23.852], [2.806, 5.641, 15.331], [9.127, 0.169, 20.17], [8.649, 5.372, 24.356], [0.514, 7.161, 15.359], [8.649, 1.872, 24.356], [0.817, 7.117, 25.451], [7.534, 7.124, 24.061], [6.057, 0.124, 25.444], [4.766, 8.874, 25.808], [7.159, 3.737, 18.958], [0.818, 3.616, 25.451], [2.278, 0.116, 24.05], [4.806, 3.62, 23.856], [3.429, 1.9, 22.267], [9.128, 7.511, 17.624], [3.559, 5.011, 22.132], [6.059, 3.623, 25.443], [1.001, 8.891, 17.976], [5.869, 6.027, 21.587], [7.206, 5.374, 25.873], [2.051, 6.922, 21.135], [2.281, 3.62, 24.054], [10.022, 8.872, 25.828], [7.295, 7.463, 21.663], [0.874, 2.236, 16.13], [1.968, 1.866, 25.868], [8.747, 8.693, 22.318], [6.059, 7.124, 25.441], [0.686, 4.762, 21.566], [0.71, 2.136, 21.793], [4.09, 7.233, 21.45], [9.896, 9.299, 16.998], [2.406, 1.042, 17.909], [3.398, 1.869, 24.336], [7.209, 1.876, 25.878], [7.531, 0.126, 24.062], [9.518, 3.522, 21.607], [7.206, 8.875, 25.874], [3.397, 5.371, 24.336], [4.877, 0.188, 21.713], [2.278, 7.119, 24.049], [8.649, 8.875, 24.355], [0.63, 8.914, 21.52], [3.684, 8.087, 19.701], [9.427, 0.604, 17.809], [4.805, 0.122, 23.855], [10.026, 1.866, 25.825], [10.057, 0.112, 23.869], [0.164, 6.849, 21.841], [5.714, 3.766, 21.714], [5.61, 5.344, 15.557], [7.379, 1.618, 18.923], [9.031, 7.971, 13.325], [9.501, 2.608, 19.535], [3.625, 5.093, 17.703], [8.993, 6.766, 18.962], [1.64, 0.221, 20.102], [8.696, 5.286, 18.83], [8.849, 1.252, 19.108], [0.044, 3.415, 15.583], [6.849, 3.343, 13.452], [4.091, 2.561, 16.613], [6.726, 10.134, 15.172], [10.094, 9.7, 15.024], [4.357, 7.578, 16.807], [1.214, 5.724, 14.867], [4.897, 6.008, 17.075], [2.677, 1.173, 19.427], [6.116, 6.006, 18.275], [6.62, 6.715, 13.345], [2.489, 2.655, 19.771], [7.9, 7.476, 19.779], [5.404, 9.219, 14.739], [8.592, 5.627, 14.54], [5.37, 3.715, 19.804], [6.227, 1.175, 15.603], [6.999, 3.654, 17.016], [9.102, 3.034, 15.522], [2.78, 1.686, 16.096], [8.883, 5.678, 22.212], [10.322, 6.988, 19.768], [0.402, 4.716, 16.388]]}, "structure_after_r2SCAN": {"cell_angstrom": [10.5, 10.5, 31.0], "elements": "Si O O O O O Si O O O O O Si Si O Si O O O Si O O O Si O Si Si Si O O Si Si O Si Si Si O O O Si Si O Si O O Si O O O O O Si O Si O O O O Si O Si O Si O O O O O O O O O O O O O O O Hf Hf O O O O O Hf Hf Hf Hf O O O O O O O Hf O Hf Hf O Hf O Hf Hf O O O O O Hf O O O O O O Hf O O O Hf O O Hf Hf O Hf O O Hf O Hf Hf O Hf O O O O O O Hf Hf O O O O O P O O P P O O Tc O O Tc Tc P O O O O O O O O O O Tc O O O", "tags": "11011111001111111000010010000111011000100000100000101010101000101110011111122212122121211121221121222221222111211212211212111112221221221112221111111111111111111111111111111111", "positions_angstrom": [[10.074, 1.282, 11.72], [2.607, 3.76, 12.074], [5.498, 1.942, 7.691], [5.202, 8.055, 11.757], [8.686, 1.918, 12.243], [3.557, 8.008, 9.712], [2.526, 6.856, 9.289], [2.736, 2.512, 14.392], [8.62, 5.064, 6.591], [3.021, 6.167, 7.897], [0.558, 4.007, 14.072], [6.138, 5.778, 10.86], [4.88, 8.674, 10.322], [7.272, 2.672, 11.974], [4.124, 5.83, 12.578], [8.313, 6.497, 13.175], [7.64, 9.992, 13.419], [2.45, 4.68, 5.688], [6.457, 4.384, 7.92], [3.416, 8.642, 6.152], [3.221, 0.674, 7.331], [8.212, 5.759, 9.172], [1.993, 8.897, 6.948], [6.089, 3.212, 6.869], [1.474, 6.033, 12.902], [8.752, 9.887, 7.213], [2.376, 6.126, 6.382], [6.188, 8.374, 7.703], [5.011, 3.895, 5.865], [3.906, 1.943, 9.818], [2.689, 5.351, 11.997], [4.578, 1.204, 11.097], [9.232, 0.253, 5.914], [7.655, 5.226, 10.591], [2.374, 2.35, 12.804], [0.744, 7.982, 7.475], [3.233, 3.182, 7.684], [9.786, 8.64, 7.386], [1.079, 7.542, 9.005], [7.53, 5.58, 7.707], [8.826, 3.444, 6.492], [0.48, 1.343, 7.531], [0.002, 1.269, 5.972], [3.533, 9.895, 5.122], [2.436, 5.781, 10.477], [3.462, 3.5, 6.084], [7.404, 2.807, 6.021], [4.726, 8.61, 7.085], [8.807, 0.345, 8.532], [3.287, 2.171, 5.177], [7.565, 3.621, 10.688], [3.953, 1.818, 8.233], [9.949, 10.208, 12.156], [2.821, 0.724, 5.725], [3.508, 1.318, 12.293], [9.991, 2.781, 5.564], [6.046, 1.694, 11.53], [9.069, 2.975, 8.034], [5.521, 6.535, 12.156], [6.768, 6.92, 7.285], [9.789, 1.638, 8.591], [0.836, 6.633, 6.544], [9.239, 9.465, 13.414], [7.237, 9.408, 7.039], [4.654, 10.212, 10.57], [10.282, 1.66, 10.143], [0.896, 1.793, 12.506], [3.229, 7.18, 5.471], [1.272, 0.677, 5.21], [8.633, 5.761, 11.765], [7.277, 9.531, 16.18], [6.12, 8.495, 9.302], [3.733, 0.604, 19.621], [7.207, 3.788, 20.774], [5.658, 1.663, 21.676], [9.627, 5.306, 25.58], [1.57, 5.312, 25.619], [7.138, 3.564, 23.811], [1.882, 3.423, 21.402], [0.422, 0.056, 25.199], [2.992, 0.083, 15.386], [9.664, 3.556, 23.622], [1.571, 8.805, 25.619], [5.522, 8.743, 21.308], [4.371, 5.318, 25.56], [1.467, 8.528, 19.646], [3.002, 8.81, 24.084], [9.966, 0.27, 21.554], [7.293, 4.253, 15.077], [3.098, 8.959, 22.009], [4.373, 1.817, 25.562], [8.466, 1.704, 22.069], [9.664, 7.058, 23.623], [4.413, 7.062, 23.602], [2.754, 5.852, 15.146], [8.814, 0.128, 19.895], [8.255, 5.314, 24.107], [0.486, 7.285, 15.198], [8.254, 1.814, 24.106], [0.422, 7.058, 25.201], [7.14, 7.066, 23.811], [5.663, 0.066, 25.194], [4.372, 8.815, 25.558], [6.79, 3.676, 18.745], [0.423, 3.557, 25.201], [1.884, 0.058, 23.801], [4.412, 3.561, 23.606], [3.078, 1.886, 22.007], [8.744, 7.567, 17.41], [3.162, 4.978, 21.895], [5.664, 3.565, 25.194], [0.668, 8.898, 17.802], [5.481, 5.924, 21.349], [6.812, 5.315, 25.624], [1.661, 6.886, 20.92], [1.886, 3.561, 23.804], [9.627, 8.814, 25.578], [6.917, 7.342, 21.443], [0.827, 2.295, 16.019], [1.574, 1.807, 25.618], [8.383, 8.585, 22.053], [5.664, 7.065, 25.191], [0.294, 4.732, 21.336], [0.342, 2.096, 21.565], [3.713, 7.137, 21.25], [9.583, 9.337, 16.85], [2.139, 0.964, 17.706], [3.003, 1.81, 24.087], [6.814, 1.817, 25.629], [7.136, 0.067, 23.812], [9.133, 3.489, 21.387], [6.812, 8.817, 25.624], [3.002, 5.313, 24.086], [4.552, 0.093, 21.504], [1.883, 7.061, 23.799], [8.254, 8.816, 24.105], [0.268, 8.891, 21.313], [3.344, 7.99, 19.479], [9.144, 0.669, 17.57], [4.411, 0.064, 23.605], [9.632, 1.807, 25.575], [9.662, 0.054, 23.62], [-0.235, 6.836, 21.612], [5.317, 3.643, 21.487], [5.573, 5.431, 15.414], [7.047, 1.567, 18.695], [9.109, 7.895, 13.096], [9.152, 2.601, 19.33], [3.364, 4.978, 17.292], [8.62, 6.737, 18.713], [1.314, 0.198, 19.894], [8.383, 5.258, 18.481], [8.526, 1.249, 18.879], [0.037, 3.478, 15.454], [6.856, 3.453, 13.315], [4.119, 2.229, 16.619], [6.442, 10.061, 14.784], [9.839, 9.726, 14.877], [4.315, 7.552, 16.798], [1.15, 5.832, 14.729], [4.718, 5.929, 16.906], [2.36, 1.139, 19.261], [5.824, 5.7, 18.195], [6.68, 6.638, 13.275], [2.128, 2.619, 19.525], [7.482, 7.356, 19.534], [5.137, 9.071, 14.459], [8.692, 5.66, 14.486], [4.988, 3.555, 19.572], [5.91, 1.145, 14.926], [6.804, 3.507, 16.758], [9.087, 3.14, 15.43], [2.711, 1.594, 16.021], [8.476, 5.626, 21.959], [9.922, 6.972, 19.541], [0.428, 4.805, 16.231]]}, "run_times": ["melt and quench of 2 cells with the learned potential PET-MAD, 64 runs (176 atoms): 3,109 to 8,227 s each on 4 vCPUs (AMD EPYC, Intel Xeon).", "r²SCAN relaxation, 126 runs (176 atoms): 161 to 2,006 s each on 16 vCPUs (AMD EPYC, Intel Xeon).", "HSE06 single point, 3 runs (176 atoms): 823 to 1,023 s each on 16 vCPUs (AMD EPYC)."]}